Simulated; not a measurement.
{"formula": "CsSnS3", "space_group": "P-1", "property": "electronic permittivity and Born charges", "method": {"name": "HSE06 perturbation theory, with the ions held, on the structure from r²SCAN+rVV10", "program": "dft", "known_error": "In our tests of HSE06 on 19 crystals without moments, the electronic permittivity was typically 2% from the measured one, and at worst 35% too low."}, "notes": ["The indices and the reflectance, at normal incidence, hold well below the gap and above the vibrations, and the polarisability is by Clausius and Mossotti's relation. A single permittivity is a mean over directions, and the single index and the reflectance follow from the mean electronic permittivity. The principal indices are listed lowest first, and the birefringence is their spread.", "Tensors have x along a and y in the plane of a and b, and a Born tensor is that of the atom at its site's listed position, with a row for each direction of the field. An element's sites are numbered in the structure's order.", "The structure's stability wasn't tested in HSE06.", "The values leave out spin–orbit coupling.", "The remaining notes are on the crystal's structure and ground state.", "The gap in r²SCAN+rVV10 is typically 20 to 30% too narrow, by our tests."], "values": {"electronic_permittivity": 4.51, "refractive_index": 2.12, "principal_refractive_indices": [1.874, 2.229, 2.249], "birefringence": 0.376, "reflectance_below_the_gap": 0.129, "electronic_polarisability_Å3_per_formula_unit": 19.4, "electronic_permittivity_tensor": [[4.98, 0.14, 0.06], [0.14, 3.55, -0.18], [0.06, -0.18, 5.02]], "born_charges_e": [{"site": "Cs", "mean": 1.37, "tensor": [[1.38, -0.07, 0.02], [0.01, 1.36, 0.13], [0.03, 0.13, 1.39]]}, {"site": "Sn", "mean": 3.44, "tensor": [[4.81, 0.22, 0.2], [0.28, 2.08, -0.2], [-0.09, -0.71, 3.43]]}, {"site": "S1", "mean": -1.04, "tensor": [[-0.88, -0.01, 0.07], [-0.02, -0.78, 0.32], [0.28, 0.63, -1.45]]}, {"site": "S2", "mean": -1.85, "tensor": [[-2.66, -0.07, 0.21], [-0.18, -1.15, -0.22], [0.36, -0.13, -1.76]]}, {"site": "S3", "mean": -1.92, "tensor": [[-2.64, -0.08, -0.5], [-0.09, -1.51, -0.03], [-0.59, 0.09, -1.61]]}]}, "structure": {"cell": {"a": 6.794, "b": 7.002, "c": 7.706, "alpha": 94.4, "beta": 115.46, "gamma": 109.41}, "sites": [["Cs", "2i", 0.2342, 0.1845, 0.3703], ["Sn", "2i", 0.2242, 0.5166, 0.9259], ["S", "2i", 0.1695, 0.6109, 0.6066], ["S", "2i", 0.2217, 0.6971, 0.2066], ["S", "2i", 0.3386, 0.2235, 0.9463]], "relaxed_in": "r²SCAN+rVV10", "starting_structure": "a calculated one from the Materials Project"}, "ground_state": {"method": "r²SCAN+rVV10", "program": "dft", "energy_above_hull_meV_per_atom": 0, "magnetic_order": "none"}, "run_times": {"this_property": ["HSE06 single point (10 atoms, 3×3×3 k-mesh): 12 s on 16 vCPUs (AMD EPYC).", "HSE06 DFPT permittivity and Born charges with their ground state (10 atoms, 3×3×3 k-mesh, further k-points of its own for the field's response): 55 s on 32 vCPUs (AMD EPYC).", "Together these used 33 vCPU-minutes."]}}